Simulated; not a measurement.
{"material": "amorphous Si₉₅Zn₅ oxide", "nominal_atomic_percent": {"O": 66.1, "Si": 32.2, "Zn": 1.69}, "how_its_cells_were_made": "The learned potential PET-MAD-S 1.6 cooled 6 melts of about 100 atoms (starting temperature 4400 to 4500 K) at 98 to 99 K/ps, with its pressure corrected to DFT's, to 45% of their starting temperature, and then to 300 K in a few ps. VASP, in r²SCAN+rVV10 without spin, then relaxed each glass's atoms and volume at 0 K. Springs kept the hot anions from pairing. So fast a quench leaves more disorder than a real glass has, and the composition may really crystallise or unmix.", "cell": "Number 5 of 6. One cell's values scatter about the glass's.", "atoms_in_the_cell": {"O": 66, "Si": 32, "Zn": 2}, "structure": {"method": "A learned potential's quench, last relaxed in r²SCAN+rVV10 by our DFT code.", "cubic_cell_side_angstrom": 11.475, "positions_angstrom": {"O": [[1.34, 9.62, 3.0], [7.99, 1.06, 6.12], [0.35, 9.28, 9.92], [7.95, 4.3, 8.96], [8.2, 8.16, 4.24], [3.76, 3.32, 3.47], [0.58, 3.62, 6.98], [11.27, 0.38, 10.45], [2.84, 10.98, 1.5], [7.46, 8.66, 9.02], [5.55, 4.53, 1.82], [0.44, 4.57, 9.32], [4.71, 0.16, 11.33], [3.82, 5.9, 3.12], [3.84, 8.66, 2.39], [10.59, 8.45, 5.43], [0.87, 0.12, 5.33], [5.75, 2.44, 5.5], [7.92, 11.16, 8.47], [5.34, 3.98, 9.48], [10.17, 9.71, 3.24], [4.95, 0.01, 6.08], [8.01, 9.87, 6.16], [10.47, 3.86, 2.51], [5.81, 4.8, 4.43], [10.29, 7.04, 3.07], [4.97, 8.46, 8.13], [7.04, 10.65, 10.79], [6.05, 10.0, 1.74], [6.33, 6.31, 8.73], [2.86, 3.97, 8.4], [10.01, 0.07, 6.87], [3.15, 1.99, 5.63], [3.5, 9.31, 6.09], [5.98, 7.16, 1.63], [7.59, 4.24, 6.32], [1.98, 6.99, 1.64], [4.12, 6.09, 0.18], [10.6, 5.43, 0.01], [1.12, 2.66, 4.1], [1.78, 5.01, 11.44], [2.24, 1.24, 11.17], [6.69, 5.43, 11.15], [2.23, 7.56, 10.61], [10.34, 1.83, 4.89], [0.05, 0.48, 2.84], [1.36, 4.91, 3.04], [9.49, 2.75, 7.36], [4.97, 8.95, 11.39], [1.97, 7.02, 4.47], [3.36, 6.82, 6.76], [2.58, 4.61, 5.43], [2.33, 8.73, 8.3], [3.66, 10.69, 3.94], [5.83, 9.31, 4.82], [4.57, 2.02, 7.82], [0.21, 2.9, 11.28], [9.43, 9.95, 10.32], [5.03, 4.44, 6.95], [11.23, 10.12, 0.88], [0.83, 6.18, 6.7], [1.15, 2.03, 8.97], [2.68, 10.22, 10.43], [9.85, 5.26, 7.27], [6.91, 7.62, 6.56], [10.98, 4.7, 4.96]], "Si": [[6.09, 4.0, 5.8], [8.68, 4.16, 7.52], [0.24, 1.15, 4.3], [4.76, 4.6, 3.22], [7.98, 10.06, 9.65], [9.55, 1.58, 6.26], [1.3, 3.54, 8.43], [6.61, 4.99, 9.59], [0.08, 4.1, 3.59], [9.85, 8.25, 4.0], [4.61, 1.57, 6.26], [7.23, 8.69, 5.39], [4.42, 3.6, 8.2], [4.52, 10.19, 5.21], [2.2, 6.17, 5.84], [1.92, 8.93, 9.85], [11.43, 10.34, 2.46], [5.72, 10.41, 0.16], [6.44, 7.78, 8.11], [2.9, 9.96, 2.72], [11.25, 4.97, 6.52], [2.68, 3.18, 4.67], [10.93, 10.31, 10.77], [2.25, 6.27, 3.05], [3.11, 11.4, 11.45], [0.29, 4.52, 10.96], [2.52, 6.41, 0.21], [5.58, 5.79, 0.8], [5.22, 8.58, 1.52], [3.55, 8.31, 7.35], [8.37, 11.18, 6.94], [0.82, 1.63, 10.5]], "Zn": [[11.35, 10.08, 5.69], [10.23, 5.71, 1.79]]}}, "density": {"method": "The volume that VASP's r²SCAN+rVV10 gave after the learned potential's quench.", "known_error": "It was 4% from the measured density (root mean square) in 45 oxide glasses and dense films.", "g_per_cm3": 2.29}, "thermal_conductivity": {"method": "Calculated by the harmonic theory of Allen and Feldman, in r²SCAN+rVV10 without spin, by our plane-wave PAW DFT code. That relaxed the cell's atoms again at its volume, to 0.003 eV/Å, and found its force constants by perturbation theory, at 500 eV and Γ. They were interpolated to 4×4×4 wavevectors, with the long-ranged forces of the Born charges. A mode's diffusivity sums its couplings to the others by the heat flux, and we gave that sum's delta function a Gaussian's standard deviation of 1.5 meV, which is four spacings of the lower half of the modes. The modes have Bose–Einstein statistics, and the structure is frozen at every temperature. Anharmonicity, the long free paths of sound waves, any electrons' heat and a film's interfaces are left out.", "known_error": "It usually reads low, and it failed its check on films. For about 55 bulk oxide glasses at room temperature, it gave a median 0.8 of the measured value, and 0.65 to 1.1 for eight in ten. About a quarter of those were measured as diffusivities, which we multiplied by our own heat capacities. For 19 oxide and nitride films the median was 0.8 too, but that range was 0.5 to 1.6, and it predicted the changes between one laboratory's films no better than assuming none. In–Zn and In–Ga–Zn oxides read 0.45 to 0.75, and no oxide of Hf or Zr could be checked. Other temperatures are nearly unchecked, and the cold values can be much lower still, as Si₃N₄'s was at 100 K.", "at_300_k_w_per_m_k": 0.834, "along_x_y_and_z_at_300_k_w_per_m_k": [0.827, 0.807, 0.868], "by_temperature_w_per_m_k": {"100 K": 0.413, "150 K": 0.575, "200 K": 0.689, "250 K": 0.772, "300 K": 0.834, "400 K": 0.92, "500 K": 0.974, "600 K": 1.01}}, "dielectric_response": {"method": "Perturbation theory in r²SCAN+rVV10 by our DFT code, on a shifted 2×2×2 mesh, with the ions' part from the harmonic modes at Γ. One soft mode can dominate that part in a cell.", "known_error": "These weren't themselves checked against measurements. In 356 oxide cells both constants were a median 2% above those of a method in VASP, whose static constant erred by about 25% against measured oxides. That one was 1.6 to 1.8 times too high for five of nine films with much La or Zr, and only 0.4 to 0.6 of the four highest measured constants, those of Nb₂O₅, SrTa₂O₆, LaLuO₃ and a bismuth borate.", "electronic_dielectric_constant": 2.16, "static_dielectric_constant": 3.97, "mean_born_charges_e": {"O": -1.57, "Si": 3.13, "Zn": 1.78}}, "run_times": ["r²SCAN+rVV10 relaxation, perturbation theory with a field and Allen–Feldman sums in our DFT code (100 atoms): 509 s on 16 vCPUs (AMD EPYC)."]}